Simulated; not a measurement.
{"formula": "Cs3Pm2ErTe6", "space_group": "C2/m", "property": "refractive index and optical absorption", "method": {"name": "r²SCAN+rVV10 by independent particles, moved to HSE06's gap, without excitons, local fields, phonons or spin–orbit coupling", "program": "our DFT code", "known_error": "We have no test with 4f electrons held in the core, and in our tests on 54 other crystals with direct gaps over 1.2 eV, it missed the refractive index measured below the gap by 3% on average."}, "notes": ["If p, d or f levels of Te form a band edge, spin–orbit coupling mixes them, which can brighten a weak or forbidden transition, though not one that parity forbids. The 4f electrons of Pm and Er are held in the core, so every transition from or to them is missing, and the real crystal can absorb light below these onsets.", "The onsets share the error of HSE06's gap. In our tests on six semiconductors with 4f electrons in the core, HSE06's gap was narrower than the measured one, mostly an edge of absorption, by 0.35 eV on average and by up to 0.6.", "Coordinates of k are in the reciprocal axes of the conventional cell.", "The remaining notes are on the crystal's structure and ground state.", "Pm and Er are calculated as trivalent, with their 4f electrons held in the core, so those moments and levels are left out. Their PAW files are pslibrary's, regenerated with an added f projector that was set by agreement with VASP.", "The gap in r²SCAN+rVV10 is typically 20 to 30% too narrow, by our tests.", "With spin–orbit coupling a gap in r²SCAN+rVV10 is usually too narrow, so it needn't be nearer the real one than the gap without.", "The ground state's values with spin–orbit coupling are our DFT code's without it, plus the changes that VASP finds in r²SCAN, since our DFT code can't add it with our PAW files that hold 4f electrons in the core."], "caution": "Some of these results are doubtful; see the notes after them.", "values": {"refractive_index_at_long_wavelengths": 2.48, "electronic_permittivity": 6.14, "refractive_index_at_589_nm": 2.79, "refractive_index_at_589_nm_by_polarisation": {"perpendicular to the ab plane": 2.63, "along b": 2.86, "along a": 2.87}, "birefringence_at_long_wavelengths": 0.123, "birefringence_at_589_nm": 0.238, "abbe_number": null, "onset_of_direct_absorption_at_1_per_μm_eV": 2.69, "onset_above_band_gap_eV": 0.82, "onset_of_direct_absorption_at_10_per_μm_eV": 2.79, "direct_absorption_at_589_nm_per_μm": 0, "efficiency_of_an_ideal_solar_cell_0.5_μm_thick_by_direct_absorption_percent": 6.0}, "structure": {"cell": {"a": 7.881, "b": 13.651, "c": 9.248, "beta": 106.51}, "sites": [["Cs", "2a", 0, 0, 0], ["Cs", "4g", 0, 0.3301, 0], ["Pm", "4h", 0, 0.1663, 0.5], ["Er", "2d", 0, 0.5, 0.5], ["Te", "4i", 0.2399, 0, 0.6948], ["Te", "8j", 0.2269, 0.3374, 0.6933]], "relaxed_in": "r²SCAN+rVV10", "starting_structure": "a calculated one from the Alexandria database"}, "ground_state": {"method": "r²SCAN+rVV10", "program": "our DFT code", "energy_above_hull_meV_per_atom": 2, "magnetic_order_without_4f_moments": "none"}, "notes_on_the_results": {"notes": ["Every transition is moved up by 0.42 eV, which makes the least direct gap 2.47 eV, as in HSE06. The band gap in HSE06 is 1.88 eV, and without phonons nothing is absorbed between the two.", "The transition across r²SCAN+rVV10's least direct gap, at a point near k = (0.51, 0.32, −0.45), is forbidden or nearly so: its Kane energy 2|p|²/m is under 0.01 eV. The first transition at that point whose mean Kane energy is 1 eV or more lies 0.29 eV higher.", "The polarisations' onsets lie close together: their spread, from where one reaches 1 per μm to where all do, is 0.03 eV.", "Up to 9 eV, the mean ε₂, smoothed by 0.1 eV, has peaks of 10 at 3.1 eV and 9.1 at 5.2 eV.", "The mean index rises by 0.4323 from 656 to 486 nm, for an Abbe number of 4.1, which doesn't count, since the crystal absorbs at or near those wavelengths.", "Sunlight (AM1.5G) offers 17.6 mA/cm² above the band gap of 1.88 eV, of which a film 500 nm thick on a mirror, with no reflection at its front, absorbs 4.3 by direct transitions. With only the radiative loss of a perfect absorber with that gap, a film's efficiency would be 6.0%. With so indirect a gap a real film also absorbs with a phonon's help, as silicon does, and could be far more efficient.", "Spin–orbit coupling, which is left out, narrows the least direct gap by an estimated 0.12 eV, and may move the onsets by as much.", "The remaining notes are on the crystal's structure and ground state.", "The ground state's band edges weren't searched for again with spin–orbit coupling, so its gap with that may be too wide."]}, "run_times": {"this_property": ["Our DFT code, HSE06 single point with band energies (12 atoms, 3×3×3 k-mesh, bands at 8 k-points): 7.0 min on 16 vCPUs (Intel Xeon).", "Our DFT code, r²SCAN+rVV10 single point with independent-particle optics (12 atoms, 40 k-points, 20-point k-mesh for the optics, 173 bands, k·p interpolation between the k-points): 3.5 min on 4 vCPUs (Intel Xeon).", "Our DFT code, r²SCAN+rVV10 single point with independent-particle optics (12 atoms, 40 k-points, 1 k-point for the optics, 42 empty bands): 69 s on 4 vCPUs (Intel Xeon).", "Together these used 2.2 vCPU-hours."]}}